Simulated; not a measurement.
{"material": "amorphous Sn₆₇Zn₂₆W₇ oxide", "nominal_atomic_percent": {"O": 64.41, "Sn": 23.84, "W": 2.49, "Zn": 9.25}, "how_its_cells_were_made": "The learned potential PET-MAD-S 1.6 cooled 6 melts of about 100 atoms (starting temperature 3200 to 3800 K) at 69 to 83 K/ps, with its pressure corrected to DFT's, to 45% of their starting temperature, and then to 300 K in a few ps. VASP, in r²SCAN+rVV10 without spin, then relaxed each glass's atoms and volume at 0 K. Springs kept the hot anions from pairing. So fast a quench leaves more disorder than a real glass has, and the composition may really crystallise or unmix.", "cell": "Number 2 of 6. One cell's values scatter about the glass's.", "atoms_in_the_cell": {"O": 64, "Sn": 24, "W": 2, "Zn": 10}, "structure": {"method": "A learned potential's quench, last relaxed in r²SCAN+rVV10 by our DFT code.", "cubic_cell_side_angstrom": 10.813, "positions_angstrom": {"O": [[9.34, 4.88, 9.46], [3.94, 1.24, 8.03], [3.8, 9.34, 7.89], [6.95, 6.66, 8.42], [10.77, 1.74, 2.96], [1.24, 3.97, 0.57], [9.05, 0.42, 0.77], [6.56, 9.3, 8.45], [4.51, 6.14, 9.75], [0.68, 10.78, 0.97], [2.84, 3.9, 7.0], [10.5, 6.58, 0.53], [0.17, 3.08, 7.69], [6.15, 1.09, 0.0], [10.47, 2.14, 10.17], [5.59, 10.5, 5.22], [8.1, 6.63, 6.01], [3.44, 0.71, 0.07], [7.51, 2.76, 9.55], [10.34, 9.22, 9.97], [1.11, 0.81, 6.23], [0.43, 10.21, 4.11], [2.97, 4.76, 4.12], [0.65, 3.39, 5.0], [4.45, 3.46, 10.62], [2.15, 8.35, 10.39], [6.43, 1.23, 7.67], [6.63, 7.61, 3.74], [8.0, 3.8, 7.1], [3.19, 1.59, 4.71], [1.33, 0.36, 9.06], [10.66, 5.47, 6.39], [9.77, 7.35, 8.46], [7.73, 8.24, 10.56], [8.74, 4.03, 4.36], [3.1, 9.22, 5.07], [2.23, 2.99, 9.29], [10.3, 7.55, 4.5], [8.82, 9.26, 6.77], [5.77, 7.22, 1.06], [2.16, 6.88, 5.83], [9.11, 0.23, 8.98], [0.19, 5.21, 2.91], [6.93, 5.05, 10.73], [5.02, 1.02, 2.8], [3.68, 9.6, 2.31], [5.52, 4.26, 2.45], [6.09, 2.46, 4.7], [5.5, 3.91, 8.11], [8.66, 10.72, 4.18], [7.6, 2.03, 2.54], [3.25, 6.02, 1.41], [4.72, 9.26, 10.49], [5.36, 7.76, 6.29], [9.36, 8.84, 2.16], [9.07, 3.62, 1.2], [0.51, 8.9, 6.47], [1.41, 5.71, 9.03], [6.66, 10.0, 2.19], [2.82, 2.9, 2.29], [9.18, 1.56, 6.25], [5.86, 5.15, 5.22], [8.42, 6.4, 2.18], [1.46, 7.76, 2.73]], "Sn": [[9.99, 10.77, 2.55], [9.92, 7.37, 6.47], [7.93, 2.04, 0.6], [5.07, 5.3, 0.82], [10.36, 7.1, 2.55], [5.0, 10.62, 1.11], [5.33, 10.43, 7.26], [7.39, 8.19, 1.84], [6.84, 0.73, 3.84], [0.39, 3.99, 9.48], [9.72, 3.58, 6.05], [5.82, 7.74, 9.75], [1.35, 8.44, 4.64], [7.33, 4.77, 8.72], [2.03, 1.97, 7.53], [2.03, 4.79, 2.35], [8.81, 5.42, 0.5], [5.4, 2.18, 9.23], [3.86, 10.68, 4.03], [10.12, 10.62, 5.89], [2.71, 2.5, 0.38], [8.56, 9.06, 8.84], [1.75, 4.93, 5.69], [0.57, 7.42, 9.74]], "W": [[10.71, 0.32, 10.19], [6.48, 6.8, 5.31]], "Zn": [[2.98, 9.95, 9.58], [7.06, 3.83, 3.49], [6.14, 3.32, 6.35], [2.92, 8.03, 1.37], [3.44, 7.99, 6.65], [9.96, 3.46, 2.98], [4.31, 3.04, 3.66], [3.48, 4.84, 8.7], [8.32, 1.69, 7.98], [1.32, 1.67, 4.31]]}}, "density": {"method": "The volume that VASP's r²SCAN+rVV10 gave after the learned potential's quench.", "known_error": "It was 4% from the measured density (root mean square) in 45 oxide glasses and dense films.", "g_per_cm3": 6.43}, "thermal_conductivity": {"method": "Calculated by the harmonic theory of Allen and Feldman, in r²SCAN+rVV10 without spin, by our plane-wave PAW DFT code. That relaxed the cell's atoms again at its volume, to 0.003 eV/Å, and found its force constants by perturbation theory, at 500 eV and Γ. They were interpolated to 4×4×4 wavevectors, with the long-ranged forces of the Born charges. A mode's diffusivity sums its couplings to the others by the heat flux, and we gave that sum's delta function a Gaussian's standard deviation of 1 meV, which is four spacings of the lower half of the modes. The modes have Bose–Einstein statistics, and the structure is frozen at every temperature. Anharmonicity, the long free paths of sound waves, any electrons' heat and a film's interfaces are left out.", "known_error": "It usually reads low, and it failed its check on films. For about 55 bulk oxide glasses at room temperature, it gave a median 0.8 of the measured value, and 0.65 to 1.1 for eight in ten. About a quarter of those were measured as diffusivities, which we multiplied by our own heat capacities. For 19 oxide and nitride films the median was 0.8 too, but that range was 0.5 to 1.6, and it predicted the changes between one laboratory's films no better than assuming none. In–Zn and In–Ga–Zn oxides read 0.45 to 0.75, and no oxide of Hf or Zr could be checked. Other temperatures are nearly unchecked, and the cold values can be much lower still, as Si₃N₄'s was at 100 K.", "at_300_k_w_per_m_k": 0.772, "along_x_y_and_z_at_300_k_w_per_m_k": [0.696, 0.82, 0.799], "by_temperature_w_per_m_k": {"100 K": 0.432, "150 K": 0.569, "200 K": 0.662, "250 K": 0.726, "300 K": 0.772, "400 K": 0.827, "500 K": 0.858, "600 K": 0.877}}, "dielectric_response": {"method": "Perturbation theory in r²SCAN+rVV10 by our DFT code, on a shifted 2×2×2 mesh, with the ions' part from the harmonic modes at Γ. One soft mode can dominate that part in a cell.", "known_error": "These weren't themselves checked against measurements. In 356 oxide cells both constants were a median 2% above those of a method in VASP, whose static constant erred by about 25% against measured oxides. That one was 1.6 to 1.8 times too high for five of nine films with much La or Zr, and only 0.4 to 0.6 of the four highest measured constants, those of Nb₂O₅, SrTa₂O₆, LaLuO₃ and a bismuth borate.", "electronic_dielectric_constant": 4.25, "static_dielectric_constant": 13.6, "mean_born_charges_e": {"O": -2.05, "Sn": 4.08, "W": 5.1, "Zn": 2.31}}, "run_times": ["r²SCAN+rVV10 relaxation, perturbation theory with a field and Allen–Feldman sums in our DFT code (100 atoms): 771 s on 16 vCPUs (AMD EPYC)."]}